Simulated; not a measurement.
{"formula": "BaMn2TiSi2O10", "space_group": "P2_1/m", "property": "effective masses", "method": {"name": "r²SCAN+U without spin–orbit coupling or phonons, as the bare bands' conductivity masses, averaged over each edge's carriers at 300 K", "program": "The DFT code and BoltzTraP2 26.3.1"}, "notes": ["A carrier's mass is the harmonic mean over directions.", "The distance to the next band is the least at one k-point, among the states within 0.1 eV of the edge.", "A density-of-states mass is that of one band with both spins which would hold as many carriers.", "The moments are held in their order, which a real crystal may have lost at 300 K. Another order, even of nearly the same energy, can halve or double a heavy mass.", "Values are capped at 50 mₑ. A heavier mass is only rough, and the interpolation's noise can make it far too light.", "These masses can depend strongly on the U, and with the same U two codes differed by a quarter in one of our tests. Real carriers in such a crystal may hop as small polarons, which are left out.", "Coordinates of k are in the reciprocal axes of the conventional cell.", "The remaining notes are on the crystal's structure and ground state.", "In our tests on oxides, the gap in r²SCAN with a U missed measured ones by 0.5 eV on average, and was about as often too wide as too narrow.", "r²SCAN+U can choose the wrong magnetic order, or give one to a crystal that really has none."], "caution": "Some of these results are doubtful; see the notes after them.", "structure": {"cell": {"a": 5.32, "b": 6.832, "c": 11.182, "beta": 94.9}, "sites": [["Ba", "2e", 0.2679, 0.25, 0.4333], ["Mn", "2a", 0, 0, 0], ["Mn", "2e", 0.4956, 0.25, 1.0004], ["Ti", "2e", 0.7765, 0.25, 0.6672], ["Si", "4f", 0.2932, 0.5194, 0.7541], ["O", "2e", 0.1872, 0.25, 0.0692], ["O", "2e", 0.6832, 0.25, 0.2644], ["O", "2e", 0.7973, 0.25, 0.5156], ["O", "2e", 0.8044, 0.25, 0.9321], ["O", "4f", 0.0087, 0.0424, 0.7125], ["O", "4f", 0.3511, 0.0136, 0.899], ["O", "4f", 0.5009, 0.5632, 0.3298]], "relaxed_in": "r²SCAN+U (U = 1.7 eV on Mn and 1.4 eV on Ti)", "starting_structure": "a calculated one from the Alexandria database"}, "values": {"electron_mass_mₑ": 4.6, "electron_masses_by_direction_mₑ": {"along a": 2.7, "along b": 3.5, "normal to the ab plane": "over 50"}, "electron_density_of_states_mass_mₑ": 3.3, "effective_density_of_conduction_states_at_300_K_per_cm3": 1.5e+20, "conduction_bottom_at": "zone-boundary point k = (0, 0, 0.5)", "distance_to_the_next_conduction_band_of_its_spin_eV": 0.69, "distance_to_the_conduction_bottom_of_the_other_spin_eV": 2.81, "hole_mass_mₑ": 5.8, "hole_masses_by_direction_mₑ": {"along b": 2.2, "along a": 14, "normal to the ab plane": "over 50"}, "hole_density_of_states_mass_mₑ": 6.4, "effective_density_of_valence_states_at_300_K_per_cm3": 4e+20, "valence_top_at": "Γ", "distance_to_the_next_valence_band_of_its_spin_eV": 0.01, "distance_to_the_valence_top_of_the_other_spin_eV": 0.69}, "ground_state": {"method": "r²SCAN+U", "program": "dft", "energy_above_hull_meV_per_atom": 87, "magnetic_order": "ferromagnetic", "kind_of_order_is_decided_in_this_method": false}, "notes_on_the_results": {"notes": ["The conduction band comes within 0.02 eV of its bottom at Γ too.", "Electrons, whose edge lies at the zone-boundary point k = (0, 0, 0.5): 2.70 mₑ along a, 3.52 along b and over 1100 normal to the ab plane, with a harmonic mean of 4.58. Their band comes within 0.02 eV of that edge at Γ, where the gap counts as direct. Their density-of-states mass, that of one band with both spins which would hold as many carriers as all their valleys do, is 3.32 mₑ. At the edge's own wavevector, the next band of its spin lies 1.19 eV higher. Among the states within 0.1 eV of the edge, that vertical distance falls to about 0.69 eV. The other spin's edge lies about 2.81 eV higher.", "Holes, whose edge lies at Γ: 2.25 mₑ along b, 13.8 along a and 290 normal to the ab plane, with a harmonic mean of 5.77. Their density-of-states mass, that of one band with both spins which would hold as many carriers as all their valleys do, is 6.36 mₑ. At the edge's own wavevector, the next band of its spin lies 0.06 eV lower. Among the states within 0.1 eV of the edge, that vertical distance falls to about 0.01 eV. The other spin's edge lies about 0.69 eV lower.", "HSE06 puts the valence top at zone-boundary point k = (0.5, 0, −0.5), so the holes' masses may differ from these.", "The gap of these bands, 0.65 eV, is well under HSE06's, 1.69, but HSE06 can overstate the gaps of such compounds, so either may be the nearer.", "The remaining notes are on the crystal's structure and ground state.", "The magnetic order is undecided, since the lowest states are too close to rank with confidence."], "on_the_method": {"known_error": "We have no test on magnets or on bands as narrow as its electrons' and holes', whose masses depend strongly on the functional and the U, and whose real carriers often hop as small polarons."}}, "run_times": {"this_property": ["r²SCAN+U single point with band energies, 5 runs (32 atoms, 112 k-points, spin-polarised): from 44 s (bands at 44 k-points) to 2.2 min (bands at 320 k-points) on 16 vCPUs (AMD EPYC), summing to 7.9 min.", "BoltzTraP2, band interpolation and Boltzmann transport (32 atoms, 6 bands, 549 irreducible k-points): 6 s on 4 vCPUs (AMD EPYC).", "Together these used 2.1 vCPU-hours."]}}